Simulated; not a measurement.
{"formula": "InCr3S5", "space_group": "C2/m", "property": "refractive index and optical absorption", "method": {"name": "r²SCAN by independent particles, moved to HSE06's gap, without excitons, local fields, phonons or spin–orbit coupling", "program": "dft", "known_error": "We have no test on magnets, and in our tests on 54 other crystals with direct gaps over 1.2 eV, it missed the refractive index measured below the gap by 3% on average."}, "notes": ["In a magnet one shift for all transitions is crude, and those within an ion's own shell, which colour many such crystals, are missing. Its magnetic order, with its orbitals, has less symmetry than the given structure, and so adds to any difference between polarisations. Domains, or warmth, would average that part out.", "Spin–orbit coupling, which is left out, may change the gap and this spectrum.", "HSE06 can open a false gap in a magnetic chalcogenide, pnictide or intermetallic compound of V, Cr, Fe, Co or Ni that is really a metal, or make a real gap far too wide: in one of our tests three times the measured one.", "The onsets share the error of HSE06's gap. In our tests on 44 magnetic insulators of 3d metals, HSE06 missed the measured gap, mostly an edge of absorption, by 0.7 eV on average, and was usually too wide.", "The remaining notes are on the crystal's structure and ground state.", "r²SCAN can choose the wrong magnetic order, or give one to a crystal that really has none."], "caution": "Some of these results are doubtful; see the notes after them.", "values": {"refractive_index_at_long_wavelengths": 3.1, "electronic_permittivity": 9.62, "refractive_index_at_589_nm": 3.78, "refractive_index_at_589_nm_by_polarisation": {"at 10° from c": 3.6, "at 42° from a": 3.76, "along b": 3.96}, "birefringence_at_long_wavelengths": 0.184, "birefringence_at_589_nm": 0.364, "abbe_number": null, "onset_of_direct_absorption_at_1_per_μm_eV": 1.96, "onset_above_band_gap_eV": 0.28, "onset_of_direct_absorption_at_10_per_μm_eV": 2.38, "direct_absorption_at_589_nm_per_μm": 3.8, "efficiency_of_an_ideal_solar_cell_0.5_μm_thick_by_direct_absorption_percent": 20.5}, "structure": {"cell": {"a": 19.38, "b": 3.485, "c": 12.017, "beta": 121.88}, "sites": [["In", "4i", 0.2283, 0, 0.3116], ["Cr", "2a", 0, 0, 0], ["Cr", "2c", 0, 0, 0.5], ["Cr", "4i", 0.3362, 0, 0.1127], ["Cr", "4i", 0.4869, 0, 0.728], ["S", "4i", 0.0768, 0, 0.8939], ["S", "4i", 0.0899, 0, 0.4158], ["S", "4i", 0.2456, 0, 0.8821], ["S", "4i", 0.4195, 0, 0.8466], ["S", "4i", 0.4219, 0, 0.3503]], "relaxed_in": "r²SCAN", "starting_structure": "a guess, made by putting other elements into another crystal's structure, and relaxing or resizing it with learned potentials"}, "ground_state": {"method": "r²SCAN", "program": "dft", "energy_above_hull_meV_per_atom": 2, "magnetic_order": "antiferromagnetic"}, "notes_on_the_results": {"notes": ["Every transition is moved up by 0.77 eV, which makes the least direct gap 1.86 eV, as in HSE06. The band gap in HSE06 is 1.68 eV, and without phonons nothing is absorbed between the two.", "The transition across r²SCAN's least direct gap is weak: its Kane energy 2|p|²/m is 0.05 eV, as a mean over polarisations. The first transition at that point whose mean Kane energy is 1 eV or more lies 0.92 eV higher.", "The polarisations' onsets lie close together: their spread, from where one reaches 1 per μm to where all do, is 0.05 eV.", "Up to 9 eV, the mean ε₂, smoothed, has a peak of 11 at 3.1 eV.", "Light of 589 nm lies above the direct gap, so the index there is the real part of a complex one, which we haven't tested and which can change fast with the wavelength. The mean index rises by 0.4944 from 656 to 486 nm, for an Abbe number of 5.6, which doesn't count, since the crystal absorbs at or near those wavelengths.", "Sunlight (AM1.5G) offers 23.1 mA/cm² above the band gap of 1.68 eV, of which a film 500 nm thick on a mirror, with no reflection at its front, absorbs 16.2 by direct transitions. With only the radiative loss of a perfect absorber with that gap, a film's efficiency would be 20.5%.", "The remaining notes are on the crystal's structure and ground state.", "In its magnetic order, a distortion shifts atoms by up to 0.04 Å, which is averaged out in the structure that is given.", "Without a U, the gap in r²SCAN of a compound with moments on an open d shell can be several times too narrow."]}, "run_times": {"this_property": ["HSE06 single point with band energies (36 atoms, 12 k-points, bands at 7 k-points, spin-polarised): 2.8 min on 32 vCPUs (AMD EPYC).", "r²SCAN single point with independent-particle optics, 2 runs (36 atoms, 90 k-points, spin-polarised): 6.8 min (1 k-point for the optics, 110 empty bands) and 1.9 h (194 empty bands) on 16 vCPUs (AMD EPYC).", "Together these used 33 vCPU-hours."]}}